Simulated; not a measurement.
{"formula": "KV2O4(IO3)3", "space_group": "Ima2", "property": "refractive index and optical absorption", "method": {"name": "r²SCAN by independent particles, moved to HSE06's gap, without excitons, local fields, phonons or spin–orbit coupling", "program": "dft", "known_error": "In our tests on 54 crystals with direct gaps over 1.2 eV, it missed the refractive index measured below the gap by 3% on average, while Abbe numbers were about a quarter too high, and absorption near the edge was often only half the measured."}, "notes": ["If p, d or f levels of I form a band edge, spin–orbit coupling mixes them, which can brighten a weak or forbidden transition, though not one that parity forbids, and can shrink the spread between polarisations.", "The onsets share the error of HSE06's gap. In our tests on 25 oxides of early transition metals to which it gave 2 to 4 eV, HSE06 missed the measured gap, mostly an edge of absorption, by 0.4 eV on average, and was usually too wide.", "Coordinates of k are in the reciprocal axes of the conventional cell.", "The remaining notes are on the crystal's structure and ground state.", "The gap in r²SCAN is typically 20 to 30% too narrow, by our tests."], "values": {"refractive_index_at_long_wavelengths": 2.16, "electronic_permittivity": 4.67, "refractive_index_at_589_nm": 2.29, "refractive_index_at_589_nm_by_polarisation": {"along a": 2.55, "along b": 2.17, "along c": 2.13}, "birefringence_at_long_wavelengths": 0.301, "birefringence_at_589_nm": 0.422, "abbe_number": 9.6, "onset_of_direct_absorption_at_1_per_μm_eV": 2.86, "onset_above_band_gap_eV": 0.05, "onset_of_direct_absorption_at_10_per_μm_eV": 3.22, "direct_absorption_at_589_nm_per_μm": 0, "efficiency_of_an_ideal_solar_cell_0.5_μm_thick_by_direct_absorption_percent": 6.2}, "structure": {"cell": {"a": 13.806, "b": 10.267, "c": 8.093}, "sites": [["K", "4b", 0.25, 0.1064, 0.0047], ["V", "8c", 0.129, 0.017, 0.4594], ["I", "4b", 0.25, 0.7199, 0.2141], ["I", "8c", 0.0113, 0.2457, 0.2268], ["O", "4a", 0, 0, 0.5043], ["O", "4b", 0.25, 0.5191, 0.8795], ["O", "4b", 0.25, 0.6525, 0.4179], ["O", "8c", 0.0408, 0.1581, 0.9037], ["O", "8c", 0.1005, 0.11, 0.2551], ["O", "8c", 0.0973, 0.6597, 0.7982], ["O", "8c", 0.1496, 0.6175, 0.1309], ["O", "8c", 0.1531, 0.141, 0.5743]], "relaxed_in": "r²SCAN", "starting_structure": "a measured one from the Crystallography Open Database"}, "ground_state": {"method": "r²SCAN", "program": "dft", "energy_above_hull_meV_per_atom": 4, "magnetic_order": "none"}, "notes_on_the_results": {"notes": ["Every transition is moved up by 0.96 eV, which makes the least direct gap 2.82 eV, as in HSE06. That is also its band gap, to within 0.02 eV.", "The transition across r²SCAN's least direct gap, at the zone-boundary point k = (1, 0, 0), is weak: its Kane energy 2|p|²/m is 0.20 eV, as a mean over polarisations (0.59 along a, 0.00 along b and 0.01 along c). That is summed over the 2 transitions within about 0.03 eV of the lowest. The first transition at that point whose mean Kane energy is 1 eV or more lies 2.16 eV higher.", "Some polarisation reaches 1 per μm at 2.83 eV, and at 3.13 eV all of them do, a spread of 0.30 eV. By axis, it is first reached at 2.83 eV along a, 2.98 eV along b and 3.13 eV along c.", "Up to 10 eV, the mean ε₂, smoothed by 0.1 eV, has peaks of 4.4 at 5.5 eV and 5.1 at 7.1 eV.", "Sunlight (AM1.5G) offers 3.1 mA/cm² above the band gap of 2.80 eV, of which a film 500 nm thick on a mirror, with no reflection at its front, absorbs 2.7. With only the radiative loss of a perfect absorber with that gap, a film's efficiency would be 6.2%."]}, "run_times": {"this_property": ["HSE06 single point with band energies (38 atoms, 3×3×3 k-mesh, bands at 6 k-points): 64 s on 32 vCPUs (AMD EPYC).", "r²SCAN single point with independent-particle optics, 2 runs (38 atoms, 32 k-points): 85 s (1 k-point for the optics, 75 empty bands) and 20 min (140 empty bands, k·p interpolation between the k-points) on 4 vCPUs (AMD EPYC).", "Together these used 2.0 vCPU-hours."]}}